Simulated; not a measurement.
{"formula": "CaMg2OsH8", "space_group": "P-3m1", "property": "band gap", "method": {"name": "HSE06, without phonons or spin–orbit coupling, but for the values that name the coupling", "program": "dft", "known_error": "In our tests on 13 compounds of Ru, Rh or Os without moments, to which it gave under 2.3 eV, HSE06's gap was always wider than the measured one, by 0.35 eV on average."}, "notes": ["If this gap lies between the filled and the empty d levels of Os, excitations within that shell can absorb light far below it.", "The change that spin–orbit coupling makes to the gap is from HSE06 made self-consistent with it."], "structure": {"cell": {"a": 4.605, "c": 6.298}, "sites": [["Ca", "1a", 0, 0, 0], ["Mg", "2d", "1/3", "2/3", 0.3631], ["Os", "1b", 0, 0, 0.5], ["H", "2d", "1/3", "2/3", 0.0635], ["H", "6i", 0.1683, 0.8317, 0.6632]], "relaxed_in": "r²SCAN", "starting_structure": "a calculated one, made by putting other elements into a structure from the Materials Project or the Crystallography Open Database and relaxing it with the learned potential PET-OMat"}, "values": {"band_gap_eV": 4.07, "gap_type": "indirect", "valence_top_at": "Γ", "conduction_bottom_at": "M", "least_direct_gap_eV": 4.68, "least_direct_gap_at": "M", "band_gap_with_spin_orbit_eV": 4.1, "least_direct_gap_with_spin_orbit_eV": 4.54}, "ground_state": {"method": "r²SCAN", "program": "dft", "energy_above_hull_meV_per_atom": 14, "band_gap_eV": 3.42, "band_gap_with_spin_orbit_eV": 3.45, "magnetic_order": "none"}, "run_times": {"this_property": ["HSE06 single point with band energies (12 atoms, 48 k-points, bands at 6 k-points): 7 s on 16 vCPUs (Intel Xeon).", "HSE06 single point (12 atoms, 36 k-points): 6 s on 16 vCPUs (Intel Xeon).", "HSE06+SOC single point (12 atoms, 36 k-points): 21 s on 16 vCPUs (Intel Xeon).", "Together these used 9.1 vCPU-minutes."]}}